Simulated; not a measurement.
{"formula": "(NH4)2TiF5", "space_group": "Pnma", "property": "magnetic ordering temperature, exchange couplings and magnons", "method": {"name": "r²SCAN+U+rVV10 (U = 1.4 eV on Ti) fit to collinear orders' energies, with a classical Monte Carlo", "program": "The DFT code and UppASD 6.0.2", "known_error": "On oxides and fluorides with a U it was mostly too low, and came within a quarter of the measured ordering temperature for 7 of 9 in our first test but only 1 of 11 in a second, where it gave 0.1 to 2 times the measured one, and it was far too high for a ferromagnetic iodide."}, "notes": ["These values belong to the calculated collinear order, which may well not be the real one, and another order would have others.", "The couplings are from the energies of collinear orders, with the relaxed crystal held. 15 runs were made, in cells of up to 128 atoms. The k-meshes have 8 to 16 points.", "The Curie–Weiss temperature is much rougher than an ordering temperature, and can have the wrong sign where couplings compete.", "A coupling's neighbours are the number of such pairs that an atom of its first site has, on average.", "With the same couplings, quantum spins S would have mean-field and Curie–Weiss temperatures (S + 1)/S times as large as these classical ones.", "With a U the couplings and magnons may still be too strong. Classical spins order too low, which can hide that in the temperature.", "The remaining notes are on the crystal's structure and ground state.", "r²SCAN+U+rVV10 can choose the wrong magnetic order, or give one to a crystal that really has none.", "A U can give moments to a compound with one d electron that really has none, as it does the metal SrVO₃, and VO₂, whose ions really pair."], "caution": "The crystal's structure or ground state is in some doubt; see the notes after the results.", "values": {"curie_temperature_K": 0.18, "mean_field_temperature_K": 0.48, "curie_weiss_temperature_K": 0.48, "model_keeps_the_order": true, "magnon_bandwidth_meV": 0.4, "spin_wave_stiffness_meV_Å2": 0.38, "exchange_stiffness_pJ_per_m": 0.0, "mean_spins_with_what_they_induce_μB": {"Ti": 1.0}, "chief_couplings": [{"pair": "Ti–Ti", "distance_Å": 3.82, "neighbours": 2, "J_meV": 0.05}, {"pair": "Ti–Ti", "distance_Å": 6.08, "neighbours": 2, "J_meV": 0.0}, {"pair": "Ti–Ti", "distance_Å": 6.41, "neighbours": 4, "J_meV": 0.0}, {"pair": "Ti–Ti", "distance_Å": 7.18, "neighbours": 4, "J_meV": 0.0}, {"pair": "Ti–Ti", "distance_Å": 7.47, "neighbours": 8, "J_meV": 0.0}, {"pair": "Ti–Ti", "distance_Å": 7.64, "neighbours": 2, "J_meV": 0.01}]}, "structure": {"cell": {"a": 6.081, "b": 7.645, "c": 11.296}, "sites": [["N", "4c", 0.0147, 0.25, 0.3585], ["N", "4c", 0.4498, 0.25, 0.796], ["H", "4c", 0.073, 0.25, 0.6415], ["H", "4c", 0.304, 0.25, 0.841], ["H", "4c", 0.3868, 0.25, 0.0829], ["H", "4c", 0.4552, 0.25, 0.2263], ["H", "8d", 0.0335, 0.6385, 0.2454], ["H", "8d", 0.1117, 0.1419, 0.3708], ["Ti", "4a", 0, 0, 0], ["F", "4c", 0.1204, 0.25, 0.9836], ["F", "8d", 0.1129, 0.5338, 0.8346], ["F", "8d", 0.2223, 0.0637, 0.5612]], "relaxed_in": "r²SCAN+U+rVV10 (U = 1.4 eV on Ti)", "starting_structure": "a measured one from the Crystallography Open Database"}, "ground_state": {"method": "r²SCAN+U+rVV10", "program": "dft", "energy_above_hull_meV_per_atom": 0, "magnetic_order": "ferromagnetic", "kind_of_order_is_decided_in_this_method": false}, "notes_on_the_results": {"notes": ["They are fitted to E = −Σ J e·e over pairs of unit vectors, so a positive J favours parallel spins. There are 7 couplings, out to 7.6 Å, which take in those of longer bonds. The fit misses the energies by 0.00 meV per spin, where those energies span 0.10 meV per spin.", "All of one atom's couplings add up to: Ti +0.12 meV.", "In the model this order is stable against every small turn, so no spiral, canting or other order lies lower.", "The magnons are from linear spin-wave theory without anisotropy. Their stiffness is the geometric mean of three principal values that run from 0.12 to 2.6 meV Å².", "The remaining notes are on the crystal's structure and ground state.", "The magnetic order is undecided, since the lowest states are too close to rank with confidence."]}, "run_times": {"this_property": ["r²SCAN+U+rVV10 single point, 15 runs (spin-polarised): from 14 s (64 atoms, 16 k-points) to 42 s (128 atoms, 12 k-points) on 16 vCPUs (AMD EPYC), summing to 6.5 min.", "UppASD, classical Heisenberg Monte Carlo temperature scan with the model's ground state and spin waves (4 spins and 44 couplings per cell, supercells of some thousands of spins): 26 s on 16 vCPUs (AMD EPYC).", "Together these used 1.8 vCPU-hours."]}}